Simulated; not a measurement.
{"material": "amorphous Co₇₃B₂₂Zr₅", "nominal_atomic_percent": {"B": 22.0, "Co": 73.0, "Zr": 5.0}, "how_its_cells_were_made": "The learned potential PET-OMat-S 1.0 cooled 4 melts of about 100 atoms (starting temperature 2400 to 2600 K) at 67 to 72 K/ps, with its pressure corrected to DFT's, to 45% of their starting temperature, and then to 300 K in a few ps. VASP, in r²SCAN at one k-point, with collinear spin from a ferromagnetic start, then relaxed each glass's atoms and volume at 0 K. So fast a quench leaves more disorder than a real glass has, and the composition may really crystallise or unmix.", "cell": "Number 1 of 4. One cell's values scatter about the glass's.", "atoms_in_the_cell": {"B": 22, "Co": 72, "Zr": 5}, "structure": {"method": "A learned potential's quench, relaxed in r²SCAN by VASP.", "cubic_cell_side_angstrom": 10.012, "positions_angstrom": {"B": [[7.68, 0.62, 2.99], [9.08, 5.37, 0.07], [3.16, 8.22, 4.94], [8.37, 5.52, 2.88], [4.01, 5.58, 2.42], [6.57, 4.71, 5.57], [3.32, 0.42, 6.87], [5.89, 6.14, 0.4], [3.85, 3.9, 4.92], [4.92, 8.89, 1.76], [1.6, 8.63, 9.93], [5.58, 6.35, 6.07], [0.13, 8.77, 4.08], [8.53, 9.98, 6.12], [0.12, 9.9, 7.12], [2.34, 6.43, 2.4], [7.54, 9.53, 9.87], [1.51, 5.77, 5.38], [0.36, 4.94, 6.32], [7.01, 7.96, 3.64], [4.81, 1.54, 3.86], [0.98, 2.07, 9.14]], "Co": [[1.61, 1.44, 6.38], [7.97, 1.82, 5.08], [5.26, 6.66, 8.35], [4.75, 4.57, 0.58], [1.44, 6.38, 7.29], [7.08, 4.83, 9.39], [9.36, 8.37, 0.5], [0.3, 2.05, 1.1], [3.58, 7.97, 2.99], [1.51, 7.27, 4.17], [4.84, 4.55, 6.65], [2.3, 4.06, 6.16], [9.47, 5.51, 8.19], [8.25, 9.35, 7.93], [1.88, 9.56, 3.58], [4.0, 2.26, 6.25], [8.47, 3.91, 1.44], [9.13, 2.08, 3.12], [7.05, 1.32, 8.75], [7.87, 3.89, 3.97], [0.18, 3.09, 5.11], [8.09, 9.34, 4.37], [5.08, 3.1, 8.63], [5.91, 9.13, 8.45], [7.33, 6.25, 4.57], [5.72, 7.02, 2.46], [1.18, 6.55, 9.81], [5.74, 0.48, 0.68], [6.49, 2.15, 2.8], [5.26, 7.88, 4.76], [7.16, 5.72, 7.22], [2.43, 4.71, 1.38], [3.74, 6.86, 0.72], [4.46, 0.87, 8.45], [7.45, 8.89, 1.86], [8.66, 3.01, 9.2], [6.77, 7.97, 6.57], [1.25, 8.02, 1.86], [6.37, 2.85, 0.56], [8.53, 4.2, 6.24], [1.81, 8.98, 6.26], [0.07, 0.58, 4.95], [0.42, 8.26, 8.33], [6.77, 3.06, 7.1], [2.0, 0.19, 8.57], [2.54, 4.99, 3.83], [5.0, 5.42, 4.23], [3.62, 9.29, 0.23], [8.08, 1.21, 1.04], [5.82, 9.77, 3.34], [5.74, 3.1, 4.81], [1.64, 0.23, 1.18], [0.52, 3.4, 7.63], [5.95, 8.05, 0.3], [7.79, 6.47, 1.17], [0.72, 4.06, 9.97], [3.8, 0.52, 2.4], [9.67, 9.91, 2.45], [9.69, 0.51, 9.34], [3.42, 6.44, 5.92], [0.58, 3.81, 2.62], [3.73, 0.12, 4.9], [9.84, 5.36, 4.28], [4.33, 3.46, 2.8], [2.66, 2.56, 8.14], [0.15, 5.87, 1.75], [2.93, 7.82, 8.49], [4.27, 8.6, 6.83], [7.84, 7.24, 8.88], [6.38, 4.76, 2.33], [9.04, 7.46, 3.11], [8.99, 1.69, 7.16]], "Zr": [[6.04, 0.55, 6.11], [9.32, 7.39, 6.05], [3.05, 5.04, 8.66], [2.25, 2.18, 3.8], [3.24, 2.24, 0.54]]}}, "density": {"method": "The volume that VASP's r²SCAN gave after the learned potential's quench.", "known_error": "Against 31 measured amorphous metals it was 3% high on average, and its root-mean-square error in a change was 9%.", "g_per_cm3": 8.17}}